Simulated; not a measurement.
{"formula": "Li2SrSiS4", "space_group": "I-42m", "property": "relaxed structure and formation energy", "method": {"name": "r²SCAN", "program": "dft", "known_error": "On compounds other than oxides and halides in our tests, it missed measured formation enthalpies by 0.06 eV per atom and volumes by 1.6% on average. Its competing phases and elements may have used any of our builds. Put on one zero, their energies agreed within 0.13 meV per atom in nine of ten, but about one magnetic run in fifty ended in another state."}, "notes": ["A learned potential took the relaxation's first steps, and DFT finished it. No distortion of lower symmetry was looked for, except any that an order of spins or orbitals brings, so the crystal may be unstable against one.", "The hull is built from a list of measured and predicted phases of these elements, in the same method. Most of those were relaxed by a learned potential and then loosely by DFT, which in a few left the potential's cell as it was.", "Our list of phases has no other structure of this formula, so none was compared.", "The gap in r²SCAN is typically 20 to 30% too narrow, by our tests."], "values": {"formation_energy_eV_per_atom": -1.578, "energy_above_hull_meV_per_atom": 0, "cohesive_energy_eV_per_atom": 4.26, "band_gap_eV": 3.19, "gap_is_direct": true, "least_direct_gap_eV": 3.19, "density_g_per_cm3": 2.61, "volume_Å3_per_atom": 20.48, "magnetic_order": "none", "dimensions_of_bonding": 3, "is_polar": false, "nearest_neighbours_Å": {"Si–S": 2.13, "Li–S": 2.47, "Sr–S": 3.09}, "neighbours": {"Li": "4 S at 2.47 Å [LiS₄, with angles of 95 and 146°]", "Sr": "8 S (4 at 3.09 and 4 at 3.19 Å) [SrS₈ triangular dodecahedron]", "Si": "4 S at 2.13 Å [SiS₄ tetrahedron]", "S": "1 Si at 2.13 Å, 2 Li at 2.47 Å and 2 Sr at 3.09 and 3.19 Å"}, "shortest_distances_of_other_pairs_Å": {"Li–Sr": 3.78, "Li–Si": 3.78, "Li–Li": 3.88, "Sr–Si": 3.88}, "lowest_mixture_of_other_formulas": [{"formula": "Li4SiS4", "space_group": "P-42_1c", "share_of_atoms": 0.562, "formation_energy_eV_per_atom": -1.344, "structure_is_by_analogy": true}, {"formula": "Sr2SiS4", "space_group": "P2_1/m", "share_of_atoms": 0.438, "formation_energy_eV_per_atom": -1.819, "structure_is_from": "the Materials Project"}], "energy_above_that_mixture_meV_per_atom": -25}, "measured": ["Measured: band gap 3.94 eV (powder, 295 K, diffuse reflectance).", "Measured: band gap 3.94 eV (tetragonal).", "Measured: density 2.661 g/cm³ (tetragonal, X-ray density)."], "structure": {"cell": {"a": 6.495, "c": 7.767}, "sites": [["Li", "4d", 0, 0.5, 0.25], ["Sr", "2a", 0, 0, 0], ["Si", "2b", 0, 0, 0.5], ["S", "8i", 0.1903, 0.1903, 0.3434]], "relaxed_in": "r²SCAN", "before_relaxation": {"source": "a calculated one, made by putting other elements into a structure from the Materials Project or the Crystallography Open Database and relaxing it with the learned potential PET-OMat", "space_group": "I-42m", "cell": {"a": 6.529, "c": 7.802}, "sites": [["Li", "4d", 0, 0.5, 0.25], ["Sr", "2a", 0, 0, 0], ["Si", "2b", 0, 0, 0.5], ["S", "8i", 0.1902, 0.1902, 0.3427]]}}, "notes_on_the_results": {"notes": ["Through its 4 S, Li shares edges with 4 Sr, and corners with 4 Li (Li–S–Li 137°) and 4 Si. Through its 8 S, Sr shares edges with 8 Li and 2 Si, and corners with 8 Sr and 4 Si. Through its 4 S, Si shares edges with 2 Sr, and corners with 8 Li and 4 Sr.", "The formation energy is relative to bcc Li, fcc Sr (ferromagnetic in r²SCAN, unlike the real metal; the moments lower that metal by about 8 meV per Sr atom), diamond Si and orthorhombic S₈.", "The relaxed crystal is itself among the listed phases, one from Alexandria.", "No moments survive from a start with parallel spins.", "The band gap is direct, at the zone-boundary point k = (0, 0, 1). Here k is in the reciprocal axes of the conventional cell."]}, "run_times": {"relaxation_and_ground_state": ["The learned potential PET-MAD, first guess at the structure, which DFT may not use (8 atoms): 12 s on 4 vCPUs (AMD EPYC).", "r²SCAN single point, 2 runs (8 atoms): 7 s (75 k-points, spin-polarised) and 8 s (6×6×6 k-mesh) on 4 vCPUs (Intel Xeon 6975P-C).", "r²SCAN relaxation (8 atoms, 75 k-points, 5 steps): 6 s on 4 vCPUs (AMD EPYC 9R45).", "r²SCAN single point with band energies, 3 runs (8 atoms, 75 k-points): from 7 s (bands at 59 k-points) to 9 s (bands at 11 k-points) on 4 vCPUs (Intel Xeon), summing to 23 s.", "Together these used 3.7 vCPU-minutes."]}}